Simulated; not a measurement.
{"formula": "ZrTi2O6", "space_group": "P1", "property": "Bader charges", "method": {"name": "r²SCAN, with Bader's analysis of the density", "program": "our DFT code", "known_error": "In our tests on over 100 crystals, our DFT code's and VASP's mean charges of an element differed by 0.01 e in the median, and by about 0.3 e at most, in perchlorates, where our DFT code's match a calculation with all the electrons."}, "notes": ["Sites are numbered by element in the order of the structure's list, and are given only where an element's atoms differ by 0.05 e or more.", "A Bader charge is not an oxidation state: in a salt it's usually smaller, and in an alloy it also counts how the atoms share the space.", "Our own script averages the atoms' charges, and gives any maximum of the density on a bond between two like atoms of a non-metal or metalloid to those atoms.", "The remaining notes are on the crystal's structure and ground state.", "In a wide-gap oxide of Ti, V, Nb, Ta, Mo or W, the gap in r²SCAN is typically 0 to 15% below the measured edge of absorption, by our tests."], "values": {"mean_charges_e": {"Zr": 2.7, "Ti": 2.37, "O": -1.24}, "charges_of_unlike_sites_e": {"O1": -1.25, "O2": -1.23, "O3": -1.2, "O4": -1.25, "O5": -1.23, "O6": -1.23, "O7": -1.21, "O8": -1.2, "O9": -1.23, "O10": -1.27, "O11": -1.29, "O12": -1.25, "O13": -1.25, "O14": -1.26, "O15": -1.27, "O16": -1.24, "O17": -1.22, "O18": -1.22, "O19": -1.2, "O20": -1.25, "O21": -1.21, "O22": -1.23, "O23": -1.22, "O24": -1.29}, "mean_basin_volumes_Å3": {"Zr": 10.0, "Ti": 7.0, "O": 12.4}}, "structure": {"cell": {"a": 4.721, "b": 5.544, "c": 15.002, "alpha": 89.94, "beta": 88.8, "gamma": 89.93}, "sites": [["Zr", "1a", 0, 0, 0], ["Zr", "1a", 0.0108, 0.9789, 0.3289], ["Zr", "1a", 0.4954, 0.1112, 0.5041], ["Zr", "1a", 0.9803, 0.595, 0.8342], ["Ti", "1a", 0.4764, 0.489, 0.664], ["Ti", "1a", 0.5022, 0.4764, 0.3324], ["Ti", "1a", 0.4988, 0.4731, 1.0024], ["Ti", "1a", 0.4814, 0.123, 0.8305], ["Ti", "1a", 0.5136, 0.1151, 0.1677], ["Ti", "1a", 0.9873, 0.6203, 0.5009], ["Ti", "1a", 1.0081, 0.6047, 0.1646], ["Ti", "1a", 0.9811, 0.9838, 0.6707], ["O", "1a", 0.186, 0.9127, 0.5623], ["O", "1a", 0.2023, 0.6887, 0.7183], ["O", "1a", 0.2315, 0.6754, 0.0566], ["O", "1a", 0.2268, 0.9047, 0.8852], ["O", "1a", 0.2505, 0.9011, 0.2165], ["O", "1a", 0.2469, 0.6807, 0.3939], ["O", "1a", 0.226, 0.1918, 0.7287], ["O", "1a", 0.2728, 0.4139, 0.2248], ["O", "1a", 0.2549, 0.421, 0.5584], ["O", "1a", 0.2598, 0.3918, 0.9027], ["O", "1a", 0.29, 0.1973, 0.3887], ["O", "1a", 0.309, 0.1849, 0.0624], ["O", "1a", 0.6663, 0.4175, 0.7723], ["O", "1a", 0.7154, 0.1908, 0.2729], ["O", "1a", 0.7207, 0.2028, 0.9309], ["O", "1a", 0.713, 0.1907, 0.6181], ["O", "1a", 0.7413, 0.4151, 0.4414], ["O", "1a", 0.7562, 0.4023, 0.1044], ["O", "1a", 0.7387, 0.686, 0.6071], ["O", "1a", 0.7535, 0.6922, 0.949], ["O", "1a", 0.7458, 0.9162, 0.7766], ["O", "1a", 0.7807, 0.9062, 0.117], ["O", "1a", 0.7817, 0.6683, 0.2739], ["O", "1a", 0.7845, 0.8968, 0.443]], "relaxed_in": "r²SCAN", "starting_structure": "a calculated one from the Materials Project"}, "ground_state": {"method": "r²SCAN", "program": "our DFT code", "energy_above_hull_meV_per_atom": 32, "magnetic_order": "none"}, "run_times": {"this_property": ["Our DFT code, r²SCAN single point with Bader charges (36 atoms, 100 k-points): 50 s on 16 vCPUs (AMD EPYC)."]}}